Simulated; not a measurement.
{"formula": "SiP2Se6", "space_group": "R3", "property": "large polarons", "method": {"name": "r²SCAN+rVV10, by Fröhlich's model and Feynman's solution of it, from the band masses, the Born charges and the vibrations at Γ, with the response to a field in r²SCAN", "program": "dft", "known_error": "In our tests on six simple semiconductors and halides, the electrons' coupling lay within 20% of the value that follows from measurements in five (listed by Devreese, arXiv:cond-mat/0004497) and was half of it in CuCl (whose measured phonon we took from memory), and holes, edges of d or f bands and compounds of Pb, Bi or Po weren't tested."}, "notes": ["Spin–orbit coupling is left out. Where an edge is made of the levels of Se, other than s levels, it can change that carrier's mass severalfold, and the other values change with the mass.", "Masses are in electron masses, at the polar phonons' energy from each band edge, and α is the Fröhlich coupling. The model leaves out short-range forces, which can trap a carrier whatever its α.", "Here k is in the reciprocal vectors of the cell that is given.", "The remaining notes are on the crystal's structure and ground state.", "The gap in r²SCAN+rVV10 is typically 20 to 30% too narrow, by our tests."], "caution": "Some of these results are doubtful; see the notes after them.", "structure": {"cell": {"a": 6.192, "c": 19.781}, "sites": [["Si", "3a", 0, 0, 0], ["P", "3a", 0, 0, 0.2768], ["P", "3a", 0, 0, 0.3874], ["Se", "9b", 0.0062, 0.3055, 0.0821], ["Se", "9b", 0.0055, 0.703, 0.9169]], "relaxed_in": "r²SCAN+rVV10", "starting_structure": "a calculated one from the Alexandria database"}, "values": {"electron_frohlich_coupling": 0.329, "electron_polaron_binding_meV": 10, "electron_polaron_mass_m_e": 0.26, "hole_frohlich_coupling": null, "hole_polaron_binding_meV": null, "hole_polaron_mass_m_e": null, "mean_longitudinal_polar_phonon_meV": 31}, "ground_state": {"method": "r²SCAN+rVV10", "program": "dft", "energy_above_hull_meV_per_atom": 12, "magnetic_order": "none"}, "notes_on_the_results": {"notes": ["ε∞ is 8.33 and ε₀ is 11.5, and 1/ε∞ − 1/ε₀, as a mean over directions, is 0.0311. The longitudinal polar modes that screen most lie between 13 and 53 meV. One mean stands for them only roughly.", "Electrons, at Γ: the conductivity mass is 0.24, and α uses ⟨√m⟩² = 0.25. Summed over the polar modes, α is 0.33, and with a mean phonon of 31 meV the length √(ħ/2mω) is 22.1 Å. The polaron is bound by 10.4 meV, and its mass is 0.26.", "Holes, at a point near k = (0.67, −0.36, 0.28): the conductivity mass is 1.5, and α uses ⟨√m⟩² = 2.0. Summed over the polar modes, α is 0.90, and with a mean phonon of 32 meV the length √(ħ/2mω) is 7.8 Å. The polaron is bound by 28.8 meV, and its mass is 1.9. With the band's anisotropy, the coupling is taken to add to the polaron's mass as α = 1.26 would in a round band. By direction and band, the masses run from about 0.83 to 13 or more, so one mass stands for them only roughly. None of these numbers for the holes counts as a value, since in r²SCAN+rVV10 another valley at a point near k = (0.1, 0.1, 0.26), or a flat stretch of the band, lies within 0.05 eV of their edge, and the model leaves that out.", "With so narrow a calculated gap, ε∞ and a light band's mass can be far off, and the polarons' values with them."]}, "run_times": {"this_property": ["r²SCAN+rVV10 finite-difference Γ-point phonons with their ground state (9 atoms, 100 k-points): 2.5 min on 16 vCPUs (Intel Xeon).", "r²SCAN DFPT permittivity and Born charges with their ground state (9 atoms, 100 k-points, further k-points of its own for the field's response): 88 s on 16 vCPUs (Intel Xeon).", "r²SCAN+rVV10 single point with band energies, 2 runs (9 atoms, 50 k-points): 14 s (bands at 77 k-points) and 24 s (bands at 393 k-points) on 16 vCPUs (Intel Xeon).", "r²SCAN+rVV10 single point with band energies, 4 runs (9 atoms, 50 k-points): from 10 s (bands at 1 k-point) to 14 s (bands at 15 k-points) on 4 vCPUs (Intel Xeon), summing to 50 s.", "Together these used 77 vCPU-minutes."]}}